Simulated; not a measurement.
{"formula": "SrY2In2", "space_group": "P4/mbm", "property": "orbital make-up of the electronic states", "method": {"name": "r²SCAN, with Löwdin's projections of the states", "program": "our DFT code", "known_error": "In our tests on 61 crystals, our DFT code and VASP agreed within 0.05 eV on a centre and 1 point on a share nine times in ten, but another choice of orbitals often changes a share by 10 to 60% of itself, and typically moves a centre by 0.1 eV, or by 0.3 for an early metal's d and 0.7 for a metal's p."}, "notes": ["Our DFT code projects the states on free atoms' orbitals, made orthogonal by Löwdin's method, and our own script averages over energy, so counts and shares are approximate.", "A shell's centre is the mean energy of the middle 80% of its filled states, over all its element's atoms, and its marks are the means around their 10% and 90% points. Its count includes its share of the bonds, so a formally empty shell has one too.", "Energies are from the Fermi level, and states are counted down to −17 eV. A shell may have gaps between its marks, so its centre is a mean and needn't be a level. Weight in a distant band can pull a mark far out, and the centre too.", "Densities of states are of both spins, and are converged to about 5%, except beside narrow peaks and in dips. Those at the Fermi level are averaged over about 0.1 eV, so beside a steep edge they take in its tail.", "The rest of the states lies in shells that aren't named, such as most elements' outer s, or in no orbital, as between the atoms. Most metals' empty p shells aren't projected on, so their neighbours' counts and shares take in part of that weight.", "The empty d shell of Sr is projected on for the shares, and not for the counts.", "The d shells of Sr and Y are wide enough to take in part of the neighbours' states, so their weight in the filled states and at the Fermi level can be too high.", "These states are calculated without spin–orbit coupling, which would split In 5p.", "The remaining notes are on the crystal's structure and ground state.", "r²SCAN can give a metal moments that are too large, or that the real one lacks, and can choose the wrong order."], "caution": "The crystal's structure or ground state is in some doubt; see the notes after the results.", "structure": {"cell": {"a": 8.789, "c": 4.009}, "sites": [["Sr", "2a", 0, 0, 0], ["Y", "4h", 0.1728, 0.6728, 0.5], ["In", "4g", 0.3777, 0.8777, 0]], "relaxed_in": "r²SCAN", "starting_structure": "a calculated one from the Alexandria database"}, "values": {"filled_shells": {"Y 4d": {"electrons_per_atom": 2.0, "centre_eV": -1.36, "lower_mark_eV": -4.7, "upper_mark_eV": -0.2}, "In 5s": {"electrons_per_atom": 1.2, "centre_eV": -5.55, "lower_mark_eV": -7.0, "upper_mark_eV": -3.1}, "In 5p": {"electrons_per_atom": 2.6, "centre_eV": -1.61, "lower_mark_eV": -4.1, "upper_mark_eV": -0.5}}, "states_at_the_fermi_level_per_eV_per_atom": 0.54, "mean_states_per_eV_per_atom_in_ranges_from_the_fermi_level": {"−1.5 to 0 eV": 0.81, "−0.3 to 0 eV": 0.61, "0 to 0.3 eV": 0.74, "0 to 1.5 eV": 0.91}, "shares_at_the_fermi_level_percent": {"Y 4d": 56, "In 5p": 18, "Sr 4d": 16, "In 5s": 1, "the rest": 9}, "states_at_the_fermi_level_per_eV_per_atom_of_its_element": {"Sr 4d": 0.44, "Y 4d": 0.76, "In 5s": 0.014, "In 5p": 0.25}}, "ground_state": {"method": "r²SCAN", "program": "our DFT code", "energy_above_hull_meV_per_atom": 110, "magnetic_order": "ferromagnetic", "kind_of_order_is_decided_in_this_method": false}, "notes_on_the_results": {"notes": ["Within 1.5 eV of the Fermi level the density of states, per eV and atom and averaged over about 0.1 eV, is highest (1.22) at +0.55 eV. Within 1.5 eV of the Fermi level it is lowest (0.54) at −0.05 eV.", "The remaining notes are on the crystal's structure and ground state.", "The magnetic order is undecided, since a rougher run with opposed spins, which are slight within the atomic spheres, ended near or below parallel spins and wasn't followed up."]}, "run_times": {"this_property": ["Our DFT code, r²SCAN single point with density of states, 2 runs (10 atoms, 144 k-points, 1,024-point k-mesh for the density of states, spin-polarised): 54 to 63 s each on 16 vCPUs (AMD EPYC).", "Of these, the runs added for the analysis of the shells (methods run: r²SCAN) used 17 vCPU-minutes.", "Of these, the runs added for the analysis of the Fermi level (methods run: r²SCAN) used 14 vCPU-minutes.", "A calculation may also rest on runs that weren't added for it."]}}